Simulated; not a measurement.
{"formula": "BiCuP2Se6", "space_group": "R-3", "property": "infrared spectrum", "method": {"name": "r²SCAN+rVV10, from the harmonic vibrations at Γ and the Born charges, with the response to a field in r²SCAN", "program": "dft", "known_error": "In our tests of r²SCAN on 200 measured infrared and Raman lines of 41 crystals, half of the frequencies were within 1.6% and nine in ten within 7%, soft ones worst, but no intensity was compared with a measurement."}, "notes": ["By symmetry, the optical modes are 10Ag + 10Eg, seen in Raman spectra alone; and 9Au + 9Eu, seen in infrared spectra alone.", "Only a few kinds of bond are examined in naming a mode's motion, so it may also stretch others.", "The lines are at their harmonic, transverse frequencies. Stability away from Γ wasn't calculated. Intensities are areas, averaged over directions and for a mole of the formula as it's written. A relative one has the largest as 100, and is null where symmetry forbids the line. Brackets give the direction of the field that is absorbed. Only the main shares of the kinetic energy are given.", "The values leave out spin–orbit coupling.", "The remaining notes are on the crystal's structure and ground state.", "r²SCAN+rVV10 puts Cu's and Ag's filled d levels too high, so such a compound's gap is typically 0.6 to 1.1 eV too narrow, and can close.", "With spin–orbit coupling a gap in r²SCAN+rVV10 is usually too narrow, so it needn't be nearer the real one than the gap without."], "caution": "Some of these results are doubtful; see the notes after them.", "structure": {"cell": {"a": 6.569, "c": 40.469}, "sites": [["Bi", "6c", 0, 0, 0.0909], ["Cu", "6c", 0, 0, 0.3837], ["P", "6c", 0, 0, 0.2205], ["P", "6c", 0, 0, 0.2765], ["Se", "18f", 0.0059, 0.3544, 0.3723], ["Se", "18f", 0.0093, 0.6245, 0.1272]], "relaxed_in": "r²SCAN+rVV10", "starting_structure": "a calculated one from the Open Quantum Materials Database"}, "values": {"infrared_active_lines": 18, "strongest_line_cm-1": 408, "its_intensity_km_per_mol": 609, "total_intensity_km_per_mol": 2129, "highest_polar_longitudinal_frequency_cm-1": 455, "lines": [{"frequency_cm-1": 22, "symmetry": "Eg", "relative_intensity": null, "raman_active": true, "kinetic_energy": "Se 54%, Bi 31%"}, {"frequency_cm-1": 38, "symmetry": "Ag", "relative_intensity": null, "raman_active": true, "kinetic_energy": "Se 50%, Bi 40%"}, {"frequency_cm-1": 42, "symmetry": "Eu (⊥ c)", "relative_intensity": 0, "raman_active": false, "kinetic_energy": "Se 85%"}, {"frequency_cm-1": 48, "symmetry": "Au (∥ c)", "relative_intensity": 0, "raman_active": false, "kinetic_energy": "Cu 61%, Bi 24%"}, {"frequency_cm-1": 49, "symmetry": "Ag", "relative_intensity": null, "raman_active": true, "kinetic_energy": "Cu 70%, Bi 16%"}, {"frequency_cm-1": 50, "symmetry": "Eg", "relative_intensity": null, "raman_active": true, "kinetic_energy": "Se 79%"}, {"frequency_cm-1": 60, "symmetry": "Au (∥ c)", "relative_intensity": 0, "raman_active": false, "kinetic_energy": "Se 83%"}, {"frequency_cm-1": 68, "symmetry": "Ag", "relative_intensity": null, "raman_active": true, "kinetic_energy": "Se 84%"}, {"frequency_cm-1": 72, "symmetry": "Eu (⊥ c)", "relative_intensity": 17, "raman_active": false, "kinetic_energy": "Se 45%, Bi 42%"}, {"frequency_cm-1": 75, "symmetry": "Eg", "relative_intensity": null, "raman_active": true, "kinetic_energy": "Se 53%, Bi 34%"}, {"frequency_cm-1": 99, "symmetry": "Au (∥ c)", "relative_intensity": 4, "raman_active": false, "kinetic_energy": "Se 34%, Bi 30%, P 25%"}, {"frequency_cm-1": 99, "symmetry": "Eu (⊥ c)", "relative_intensity": 29, "raman_active": false, "kinetic_energy": "Se 75%, Bi 16%"}, {"frequency_cm-1": 101, "symmetry": "Eg", "relative_intensity": null, "raman_active": true, "kinetic_energy": "Se 75%"}, {"frequency_cm-1": 105, "symmetry": "Ag", "relative_intensity": null, "raman_active": true, "kinetic_energy": "Se 44%, P 30%, Bi 21%"}, {"frequency_cm-1": 110, "symmetry": "Eu (⊥ c)", "relative_intensity": 46, "raman_active": false, "kinetic_energy": "Se 83%"}, {"frequency_cm-1": 115, "symmetry": "Eg", "relative_intensity": null, "raman_active": true, "kinetic_energy": "Se 84%"}, {"frequency_cm-1": 140, "symmetry": "Eg", "relative_intensity": null, "raman_active": true, "kinetic_energy": "Se 74%, Cu 16%"}, {"frequency_cm-1": 140, "symmetry": "Eu (⊥ c)", "relative_intensity": 12, "raman_active": false, "kinetic_energy": "Se 73%, Cu 17%"}, {"frequency_cm-1": 141, "symmetry": "Au (∥ c)", "relative_intensity": 0, "raman_active": false, "kinetic_energy": "Se 96%"}, {"frequency_cm-1": 145, "symmetry": "Ag", "relative_intensity": null, "raman_active": true, "kinetic_energy": "Se 96%"}, {"frequency_cm-1": 149, "symmetry": "Au (∥ c)", "relative_intensity": 1, "raman_active": false, "kinetic_energy": "Se 88%"}, {"frequency_cm-1": 152, "symmetry": "Ag", "relative_intensity": null, "raman_active": true, "kinetic_energy": "Se 90%"}, {"frequency_cm-1": 158, "symmetry": "Eg", "relative_intensity": null, "raman_active": true, "kinetic_energy": "Se 92%"}, {"frequency_cm-1": 160, "symmetry": "Eu (⊥ c)", "relative_intensity": 30, "raman_active": false, "kinetic_energy": "Se 92%"}, {"frequency_cm-1": 183, "symmetry": "Ag", "relative_intensity": null, "raman_active": true, "kinetic_energy": "Se 82%"}, {"frequency_cm-1": 183, "symmetry": "Au (∥ c)", "relative_intensity": 4, "raman_active": false, "kinetic_energy": "Se 83%"}, {"frequency_cm-1": 209, "symmetry": "Eg", "relative_intensity": null, "raman_active": true, "kinetic_energy": "Se 56%, Cu 44%"}, {"frequency_cm-1": 210, "symmetry": "Ag", "relative_intensity": null, "raman_active": true, "kinetic_energy": "Se 95%"}, {"frequency_cm-1": 210, "symmetry": "Eu (⊥ c)", "relative_intensity": 5, "raman_active": false, "kinetic_energy": "Se 56%, Cu 43%"}, {"frequency_cm-1": 212, "symmetry": "Au (∥ c)", "relative_intensity": 0, "raman_active": false, "kinetic_energy": "Se 96%"}, {"frequency_cm-1": 295, "symmetry": "Au (∥ c)", "relative_intensity": 4, "raman_active": false, "kinetic_energy": "P 57%, Se 41%"}, {"frequency_cm-1": 296, "symmetry": "Ag", "relative_intensity": null, "raman_active": true, "kinetic_energy": "P 57%, Se 41%"}, {"frequency_cm-1": 408, "symmetry": "Eg", "relative_intensity": null, "raman_active": true, "kinetic_energy": "P 84%, Se 16%", "motion": "stretches P–Se"}, {"frequency_cm-1": 408, "symmetry": "Eu (⊥ c)", "relative_intensity": 100, "raman_active": false, "kinetic_energy": "P 84%, Se 16%", "motion": "stretches P–Se"}, {"frequency_cm-1": 447, "symmetry": "Eg", "relative_intensity": null, "raman_active": true, "kinetic_energy": "P 83%, Se 17%", "motion": "stretches P–Se"}, {"frequency_cm-1": 448, "symmetry": "Eu (⊥ c)", "relative_intensity": 96, "raman_active": false, "kinetic_energy": "P 83%, Se 17%", "motion": "stretches P–Se"}, {"frequency_cm-1": 449, "symmetry": "Ag", "relative_intensity": null, "raman_active": true, "kinetic_energy": "P 95%", "motion": "stretches P–P"}, {"frequency_cm-1": 449, "symmetry": "Au (∥ c)", "relative_intensity": 0, "raman_active": false, "kinetic_energy": "P 95%", "motion": "stretches P–P"}]}, "ground_state": {"method": "r²SCAN+rVV10", "program": "dft", "energy_above_hull_meV_per_atom": 5, "magnetic_order": "none"}, "notes_on_the_results": {"notes": ["The second strongest line, at 448 cm⁻¹, is 96% as strong as the strongest, so a small error could make them change places.", "The Born charges, as means over directions and each element's atoms, are 4.67 for Bi, 0.63 for Cu, 1.78 for P and −1.48 for Se. A line's dipole needn't follow from the mean Born charges, since their principal values run from 2.63 to 5.69 for Bi, from 0.30 to 0.80 for Cu, from 0.23 to 2.60 for P and from −3.26 to −0.17 for Se.", "The remaining notes are on the crystal's structure and ground state.", "The ground state's band edges weren't searched for again with spin–orbit coupling, so its gap with that may be too wide."]}, "run_times": {"this_property": ["r²SCAN+rVV10 finite-difference Γ-point phonons with their ground state (20 atoms, 32 k-points): 3.5 min on 16 vCPUs (AMD EPYC).", "r²SCAN DFPT permittivity and Born charges with their ground state (20 atoms, 32 k-points, 108-point k-mesh for the density and further k-points of its own for the field's response): 4.0 min on 16 vCPUs (AMD EPYC).", "Together these used 2.0 vCPU-hours."]}}